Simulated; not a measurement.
{"formula": "C5H5BrN2", "space_group": "P2_1/c", "property": "Bader charges", "method": {"name": "r²SCAN+rVV10, with Bader's analysis of the density", "program": "our DFT code", "known_error": "In our tests on over 100 crystals, our DFT code's and VASP's mean charges of an element differed by 0.01 e in the median, and by about 0.3 e at most, in perchlorates, where our DFT code's match a calculation with all the electrons."}, "notes": ["Sites are numbered by element in the order of the structure's list, and are given only where an element's atoms differ by 0.05 e or more.", "A Bader charge is not an oxidation state: in a salt it's usually smaller, and in an alloy it also counts how the atoms share the space.", "Our own script averages the atoms' charges, and gives any maximum of the density on a bond between two like atoms of a non-metal or metalloid to those atoms.", "The remaining notes are on the crystal's structure and ground state.", "In a crystal of molecules, the gap in r²SCAN+rVV10 was typically 35 to 45% narrower than by G₀W₀ in our tests."], "caution": "The crystal's structure or ground state is in some doubt; see the notes after the results.", "structure": {"cell": {"a": 12.07, "b": 3.884, "c": 12.743, "beta": 109.43}, "sites": [["C", "4e", 0.1392, 0.1868, 0.3363], ["C", "4e", 0.1813, 0.5746, 0.0086], ["C", "4e", 0.2514, 0.1366, 0.3328], ["C", "4e", 0.297, 0.6371, 0.0095], ["C", "4e", 0.3317, 0.5357, 0.9219], ["H", "4e", 0.0566, 0.6405, 0.0842], ["H", "4e", 0.0733, 0.1828, 0.7682], ["H", "4e", 0.1943, 0.6856, 0.6544], ["H", "4e", 0.2766, 0.235, 0.2645], ["H", "4e", 0.4201, 0.5873, 0.9226], ["N", "4e", 0.1042, 0.0832, 0.4201], ["N", "4e", 0.1444, 0.6578, 0.0942], ["Br", "4e", 0.4071, 0.6493, 0.6359]], "relaxed_in": "r²SCAN+rVV10", "starting_structure": "a measured one from the Crystallography Open Database"}, "values": {"mean_charges_e": {"C": 0.31, "H": 0.23, "N": -1.31, "Br": -0.1}, "charges_of_unlike_sites_e": {"C1": 0.54, "C2": 1.14, "C3": -0.03, "C4": -0.1, "C5": 0.01, "H1": 0.5, "H2": 0.06, "H3": 0.44, "H4": 0.07, "H5": 0.08}, "mean_basin_volumes_Å3": {"C": 9.6, "H": 5.1, "N": 16.6, "Br": 33.4}}, "ground_state": {"method": "r²SCAN+rVV10", "program": "our DFT code", "energy_above_hull_meV_per_atom": 279, "magnetic_order": "none"}, "notes_on_the_results": {"notes": ["The remaining notes are on the crystal's structure and ground state.", "Learned potentials relaxed some other structures of this formula and put them higher, and DFT didn't calculate them, so one may still be lower."]}, "run_times": {"this_property": ["Our DFT code, r²SCAN+rVV10 single point with Bader charges (52 atoms, 72 k-points): 41 s on 16 vCPUs (Intel Xeon)."]}}